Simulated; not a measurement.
{"formula": "CoRh2GeO6", "space_group": "R3", "property": "magnetic ordering temperature, exchange couplings and magnons", "method": {"name": "r²SCAN+U (U = 2.3 eV on Co) fit to collinear orders' energies, with a classical Monte Carlo", "program": "The DFT code and UppASD 6.0.2", "known_error": "On oxides and fluorides with a U it was mostly too low, and came within a quarter of the measured ordering temperature for 7 of 9 in our first test but only 1 of 11 in a second, where it gave 0.1 to 2 times the measured one, and it was far too high for a ferromagnetic iodide."}, "notes": ["These values belong to the calculated collinear order, which may well not be the real one, and another order would have others.", "The couplings are from the energies of collinear orders, with the relaxed crystal held. 18 runs were made, in cells of up to 40 atoms. The k-meshes have 24 to 60 points.", "The model leaves out anisotropy, which can hold a collinear order against a small gain.", "The Curie–Weiss temperature is much rougher than an ordering temperature, and can have the wrong sign where couplings compete.", "A coupling's neighbours are the number of such pairs that an atom of its first site has, on average.", "With the same couplings, quantum spins S would have mean-field and Curie–Weiss temperatures (S + 1)/S times as large as these classical ones.", "With a U the couplings and magnons may still be too strong. Classical spins order too low, which can hide that in the temperature.", "The remaining notes are on the crystal's structure and ground state.", "In our tests on oxides, the gap in r²SCAN with a U missed measured ones by 0.5 eV on average, and was about as often too wide as too narrow.", "r²SCAN+U can choose the wrong magnetic order, or give one to a crystal that really has none."], "caution": "Some of these results are doubtful; see the notes after them.", "structure": {"cell": {"a": 5.083, "c": 13.714}, "sites": [["Co", "3a", 0, 0, 0], ["Rh", "3a", 0, 0, 0.2037], ["Rh", "3a", 0, 0, 0.7062], ["Ge", "3a", 0, 0, 0.5076], ["O", "9b", 0.0024, 0.7115, 0.6033], ["O", "9b", 0.0066, 0.3606, 0.7788]], "relaxed_in": "r²SCAN+U (U = 2.3 eV on Co)", "starting_structure": "a calculated one from the Alexandria database"}, "values": {"curie_temperature_K": null, "mean_field_temperature_K": null, "curie_weiss_temperature_K": -1.4, "model_keeps_the_order": false, "magnon_bandwidth_meV": null, "mean_spins_with_what_they_induce_μB": {"Co": 3.0}, "chief_couplings": [{"pair": "Co–Co", "distance_Å": 5.08, "neighbours": 6, "J_meV": -0.02}, {"pair": "Co–Co", "distance_Å": 5.43, "neighbours": 6, "J_meV": -0.03}, {"pair": "Co–Co", "distance_Å": 7.44, "neighbours": 6, "J_meV": -0.01}, {"pair": "Co–Co", "distance_Å": 8.8, "neighbours": 6, "J_meV": 0.0}, {"pair": "Co–Co", "distance_Å": 9.01, "neighbours": 12, "J_meV": 0.0}]}, "ground_state": {"method": "r²SCAN+U", "program": "dft", "energy_above_hull_meV_per_atom": 31, "magnetic_order": "ferromagnetic", "kind_of_order_is_decided_in_this_method": false}, "notes_on_the_results": {"notes": ["They are fitted to E = −Σ J e·e over pairs of unit vectors, so a positive J favours parallel spins. There are 6 couplings, out to 9.0 Å, which take in those of longer bonds. The fit misses the energies by 0.00 meV per spin, where those energies span 0.27 meV per spin. One of the orders lies 0.26 meV per spin below the calculated order.", "All of one atom's couplings add up to: Co −0.37 meV.", "Cooled in UppASD, the model ends in another collinear order, 0.26 meV per spin below this order. In that state the Co–Co pairs at 5.43 Å that are parallel in this order have a mean cosine of −1.00, and the Co–Co pairs at 7.44 Å that are parallel in this order have a mean cosine of −1.00.", "In a classical Monte Carlo (UppASD) the cooled state orders at 0.41 K, against 0.60 K in mean field. Since that state isn't the collinear order that was calculated, neither of its temperatures is given as a value.", "The remaining notes are on the crystal's structure and ground state.", "The magnetic order is undecided, since the lowest states are too close to rank with confidence.", "The gap depends on the order: in r²SCAN+U and on the same k-points, another state, with opposed spins and no net moment, has a gap that is 0.05 eV wider."]}, "run_times": {"this_property": ["r²SCAN+U single point, 2 runs (20 atoms, 49 k-points, spin-polarised): 22 to 27 s each on 4 vCPUs (AMD EPYC).", "r²SCAN+U single point, 16 runs (spin-polarised): from 18 s (20 atoms, 60 k-points) to 42 s (40 atoms, 24 k-points) on 16 vCPUs (AMD EPYC), summing to 8.5 min.", "UppASD, classical Heisenberg Monte Carlo temperature scan with the model's ground state (1 spin and 18 couplings per cell, supercells of some thousands of spins): 21 s on 16 vCPUs (Intel Xeon).", "Together these used 2.4 vCPU-hours."]}}